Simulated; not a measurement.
{"formula": "YMnAl4", "space_group": "Pmma", "property": "magnetic ground state among collinear orders", "method": {"name": "r²SCAN", "program": "dft", "known_error": "On metals of V to Ni other than oxides and halides in our tests, it told rightly whether a magnet has a net moment or is an antiferromagnet in 82 of 96, made strong magnets' net moments 14% too large on average, and gave moments to 13 of 22 that have no magnetic order. Its competing phases and elements may have used any of our builds. Put on one zero, their energies agreed within 0.13 meV per atom in nine of ten, but about one magnetic run in fifty ended in another state."}, "notes": ["The moments are spins alone, and a site's is that within a sphere whose radius is about 0.4 of its atom's shortest bond.", "A label such as Al1 counts that element's sites, in the structure's order.", "Moments that are too large can reverse the polarisation's sign, as they do in iron.", "In our tests r²SCAN made most magnetic metals' net moments too large, a few by over half. A weak moment can be several times too large, and even a large one may not be real."], "caution": "Some of these results are doubtful; see the notes after them.", "values": {"magnetic_order": "ferromagnetic", "kind_of_order_is_decided_in_this_method": true, "net_moment_μB_per_formula_unit": 1.71, "magnetisation_T": 0.19, "site_moments_μB": {"Y": -0.11, "Mn": 2.08, "Al1": -0.05}, "spin_polarisation_at_fermi_level_percent": -68, "list_of_orders": [{"order": "parallel spins", "energy_meV_per_magnetic_atom": 0}, {"order": "spins opposed in none of the Mn–Mn pairs at 4.02 Å, all at 4.71 Å and none at 5.65 Å", "energy_meV_per_magnetic_atom": 18.8}, {"order": "spins opposed in none of the Mn–Mn pairs at 4.02 Å, all at 4.71 Å and all at 5.65 Å", "energy_meV_per_magnetic_atom": 21}, {"order": "spins opposed in all of the Mn–Mn pairs at 4.02 Å, none at 4.71 Å and none at 5.65 Å", "energy_meV_per_magnetic_atom": 30}]}, "structure": {"cell": {"a": 7.719, "b": 4.016, "c": 6.835}, "sites": [["Y", "2e", 0.25, 0, 0.3754], ["Mn", "2e", 0.25, 0, 0.8022], ["Al", "2a", 0, 0, 0], ["Al", "2f", 0.25, 0.5, 0.0399], ["Al", "4j", 0.0663, 0.5, 0.6914]], "relaxed_in": "r²SCAN", "starting_structure": "a calculated one from the Alexandria database"}, "ground_state": {"method": "r²SCAN", "program": "dft", "energy_above_hull_meV_per_atom": 69}, "notes_on_the_results": {"notes": ["By their coarse meshes of k-points, the list's energies can be several meV off.", "The polarisation is averaged over about 0.1 eV, and is negative since it favours the minority spin.", "This is the lowest state found from 18 collinear starts. The list's distances and energies, per Mn, are from rougher runs with fewer k-points, on the structure relaxed from parallel spins. With the two compared states relaxed and with the full k-points, the best other state (spins opposed in none of the pairs at 4.02 Å, all at 4.71 Å and all at 5.65 Å) lies 8.5 meV per Mn higher. The list leaves out further states, from +33 up."]}}